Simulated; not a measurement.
{"formula": "MoSi2", "space_group": "I4/mmm", "property": "dilute substitutional solute", "of": {"solute": "Rh"}, "method": {"name": "r²SCAN supercell, relaxed in a fixed cell and corrected for its strain", "program": "dft", "known_error": "In pure non-magnetic metals, plain r²SCAN missed 22 measured heats of solution by 0.13 eV on average and up to 0.5, 32 changes of volume by 0.6 Å³ and up to 3.8, with transition metals' the worst, and 18 bindings with a vacancy by 0.07 eV and up to 0.2, and all three heats at saturation were 0.3 to 0.7 eV too high; no compound was checked."}, "notes": ["One atom of Rh took the place of one of Mo or Si in a supercell of 60 atoms that repeats every 10.1 Å, and the atoms were relaxed in the fixed cell. Each of two unlike sites was calculated.", "No site between the atoms was calculated. Each relaxation kept its starting symmetry, so a lower form with less would have been missed. Zero-point motion and the entropy of vibrations are left out."], "structure": {"cell": {"a": 3.202, "c": 7.819}, "sites": [["Mo", "2a", 0, 0, 0], ["Si", "4e", 0, 0, 0.3353]], "relaxed_in": "r²SCAN", "starting_structure": "a measured one from the Crystallography Open Database"}, "values": {"replaces": "Mo", "heat_of_solution_from_its_element_eV": -0.18, "chemical_potential_of_the_replaced_atom_for_that_heat_from_its_element_eV": -1.41, "heat_of_solution_at_saturation_eV": 1.55, "change_of_volume_Å3_per_solute_atom": -0.7, "strongest_binding_with_a_neighbouring_vacancy_that_is_not_rare_at_that_chemical_potential_eV": null}, "ground_state": {"method": "r²SCAN", "program": "dft", "energy_above_hull_meV_per_atom": 0, "magnetic_order": "none"}, "notes_on_the_results": {"notes": ["With a lone vacancy of Si, a check fails. The electrons or holes that it frees crowd the bands of so small a supercell, which can make its energy far too high. So any figure below for the binding energy is only as calculated, and doesn't count as a value.", "Its heat of solution on Mo is −0.18 eV, counted from fcc Rh (space group Fm-3m), so dissolving it gives off heat. That is for the growth of the host that favours the solute most, with a chemical potential, counted from the element at 0 K, of −1.41 eV for Mo, in equilibrium with elemental Si. It would be 2.28 eV on Si, in the growth that favours each. So those differences aren't site preferences. In a growth in which the host is poorest in Mo, the Rh prefers the site of Mo to that of Si by 3.01 eV. In a growth in which the host is poorest in Si, the Rh prefers the site of Mo to that of Si by 1.35 eV. At saturation the heat on Mo is 1.55 eV, with chemical potentials, counted from the elements at 0 K, of −1.72 eV for Rh and −1.41 eV for Mo, in equilibrium with elemental Si and solid Rh₃Si₄ from the Materials Project. The higher that is, the less dissolves.", "Relaxing moves the nearest atoms: 10 Si by 0.02 Å outwards on average. By the cell's stress and the host's bulk modulus, each atom of Rh would shrink the crystal by 0.7 Å³, or 5% of a mean atom's volume. The Rh has next to no moment.", "Its binding energy with a vacancy of Mo at 3.20 Å is 0.14 eV, so they attract. There the Rh, which is on Mo, moves 0.08 Å towards the empty site. With other neighbours it is 1.94 eV for Si at 2.62 Å and 1.70 eV for Si at 2.60 Å. Each is counted from the solute and the vacancy in cells of their own, with every cell corrected for its strain. A lone vacancy takes 2.51 eV on Mo and 2.95 eV on Si, in the growth for which the heat of solution is given. A kind that takes over 0.3 eV more than the cheapest is rare, and its binding doesn't count."]}, "run_times": {"this_property": ["Choice of a supercell: 4 s on 16 vCPUs (Intel Xeon).", "r²SCAN single point, 3 runs (3 atoms, 4,000 k-points): 35 to 55 s each on 4 vCPUs (Intel Xeon), summing to 2.4 min.", "r²SCAN single point, 17 runs: from 20 s (59 atoms, 3×3×3 k-mesh, spin-polarised) to 4.3 min (59 atoms, 200 k-points) on 16 vCPUs (AMD EPYC), summing to 21 min.", "r²SCAN relaxation in a fixed cell, 14 runs (3×3×3 k-mesh): from 11 s (60 atoms, 4 steps) to 68 s (59 atoms, 6 steps) on 16 vCPUs (AMD EPYC), summing to 7.4 min.", "Together these used 7.8 vCPU-hours.", "Its runs, timed or not, include those on the perfect crystal, but not any shared ones behind its elements' energies and its competing phases."]}}